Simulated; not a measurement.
{"formula": "Ca6SnO8", "space_group": "Fm-3m", "property": "point defect", "of": {"defect": "interstitial H"}, "method": {"name": "DD-RSH-CAM supercell at one k-point, with the atoms held where r²SCAN left them after a search in PBEsol, and corrected for its size", "program": "VASP 6.6.1, with our DFT code for the band gap and the permittivities, and pydefect 0.10.1 for the correction", "known_error": "This sort of defect wasn't checked systematically, but donors' levels deeper than 0.1 eV were 0.4 eV from measured ones on average, and anion vacancies' 0.2 eV."}, "notes": ["Charges from +1 to −1 were calculated, in a supercell of 60 atoms whose images lie 9.5 Å apart. There, at one mean-value k-point, away from Γ, VASP relaxed eleven defect structures with PBEsol, and then, with r²SCAN, the best at each charge that the defect held. A relaxation stops, often at its first step in the second functional, once it is predicted to gain under 4 meV more in the first or 8 meV in the second, and that gain is counted. One that runs out of steps may have up to 50 meV left. The size correction (after Kumagai and Oba) uses a static permittivity of 11.1.", "VASP then ran DD-RSH-CAM on four of the defect's structures and on the perfect cell, with the atoms held. Those are the states that were stable in r²SCAN or might become so, and the hybrid hasn't tested any other charge. The valence-band top is the perfect cell's highest level, moved by r²SCAN's step from its k-point to the true top, and the gap of 6.5 eV is DD-RSH-CAM's by our DFT code. These values leave out spin–orbit coupling, which hardly changes the ground state's gap. DD-RSH-CAM's share of exact exchange falls from 100% at short range to 30% at long range, which is the inverse of the crystal's electronic permittivity, and is half way between at 0.3 Å.", "Only its likeliest places were calculated, so a lower one may have been missed. Only the nearest neighbours are listed, so longer bonds may be left out.", "In our tests on nine oxides of Zn, Cd or main-group metals, DD-RSH-CAM's gap was always wider than the measured one, by 0.7 eV on average. So this gap may be too wide, and levels may lie nearer one edge or both than is given.", "The remaining notes are on the crystal's structure and ground state.", "The gap in r²SCAN is typically 20 to 30% too narrow, by our tests."], "structure": {"cell": {"a": 9.521}, "sites": [["Ca", "24d", 0, 0.25, 0.25], ["Sn", "4a", 0, 0, 0], ["O", "8c", 0.25, 0.25, 0.25], ["O", "24e", 0.2208, 0, 0]], "relaxed_in": "r²SCAN", "starting_structure": "a calculated one, made by putting other elements into a structure from the Materials Project or the Crystallography Open Database and relaxing it with the learned potential PET-OMat"}, "values": {"host_band_gap_eV": 6.53, "stable_charges": [1, -1], "transition_levels": [{"charges": "+1/-1", "above_valence_band_eV": 5.27, "below_conduction_band_eV": 1.26}]}, "ground_state": {"method": "r²SCAN", "program": "our DFT code", "energy_above_hull_meV_per_atom": 14, "magnetic_order": "none"}, "notes_on_the_results": {"notes": ["As the Fermi level rises through the gap, the defect's charge goes from +1 to −1. (+1/−1) lies 5.27 eV above the valence-band top and 1.26 eV below the conduction-band bottom. It takes more than one electron at once (negative U), and there the charge 0 lies 0.14 eV higher.", "Counting from the valence-band top, the study from r²SCAN's energies, in HSE06's gap of 4.9 eV, has (+1/−1) at 3.94 eV. That puts (+1/−1) 0.97 eV below HSE06's conduction-band bottom.", "At a charge of +1, it has 1 O at 0.96 Å. At a charge of −1, it has 1 O at 0.97 Å, and one O atom has moved 1.1 Å towards it.", "In r²SCAN the lowest state at a charge of −1 came from the proton's own structure, and lies 0.48 eV below the best from the other starting structures. From +1 to that state the H stays bonded to O, and one Sn–O bond lengthens from 2.05 to 2.34 Å."]}, "run_times": {"this_property": ["Our DFT code, r²SCAN DFPT permittivity and Born charges with their ground state (15 atoms, 4×4×4 k-mesh, further k-points of its own for the field's response): 12 s on 16 vCPUs (AMD EPYC).", "Our DFT code, RPA@r²SCAN dielectric matrix at one q-point with its ground state (15 atoms, 4 k-points, 900 empty bands, 150 eV screening cutoff): 14 s on 16 vCPUs (AMD EPYC).", "Our DFT code, DD-RSH-CAM single point (15 atoms, 3×3×3 k-mesh): 16 s on 16 vCPUs (AMD EPYC).", "Our DFT code, DD-RSH-CAM's screened stand-in single point with band energies (15 atoms, 3×3×3 k-mesh, bands at 1 k-point): 23 s on 16 vCPUs (AMD EPYC).", "Our DFT code, r²SCAN single point (15 atoms, 4×4×4 k-mesh): 5 s on 4 vCPUs (Intel Xeon).", "Our DFT code, HSE06 single point with band energies (15 atoms, 3×3×3 k-mesh, bands at 1 k-point): 18 s on 16 vCPUs (AMD EPYC).", "Our DFT code, r²SCAN single point with band energies (15 atoms, 5×5×5 k-mesh, bands at 4 k-points): 10 s on 4 vCPUs (AMD EPYC).", "Our DFT code, r²SCAN DFPT Γ-point phonons, permittivity and Born charges with their ground state (15 atoms, 4×4×4 k-mesh, further k-points of its own for the field's response): 35 s on 16 vCPUs (Intel Xeon).", "pydefect, finite-size charge corrections, 15 runs: 2 to 3 s each on 4 vCPUs (AMD EPYC), summing to 43 s.", "Its runs, timed or not, include those on the perfect crystal, and the semilocal search for the defect's structures."]}}